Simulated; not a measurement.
{"property": "hyperfine couplings of a paramagnetic defect, as ESR and ENDOR would see them", "host": "4H-SiC", "formula": "SiC", "defect": "P on a site of Si next to a vacancy of Si", "symbol": "P_Si–v_Si", "charge": -1, "spin_S": "1", "lies_on": "the hexagonal site of Si and the quasi-cubic site of Si", "method": "Every coupling is calculated by DFT, and not measured, in the plane-wave PAW program VASP 6.6.1 (a patched build), with the tensors as in Szász, Hornos, Marsman and Gali (Phys. Rev. B 88, 075202). Each is under its method's name: the screened hybrid HSE06; DD-PBE0, an unscreened hybrid with a share of 1/ε∞ = 0.151 of exact exchange (with ε∞ from r²SCAN in our DFT code); the meta-GGA r²SCAN; or the GGA PBEsol. With less exact exchange a trapped carrier tends to spread further. The cell has 160 sites, on r²SCAN's lattice from our DFT code, with the Γ point alone, a cutoff of 400 eV and the PAW files C, P_GW and Si_GW. The starting structure and the spin came from an earlier search over sites, shapes and spins, in r²SCAN and HSE06 in our DFT code. HSE06 relaxed it at that spin, aiming at forces under 0.05 eV/Å. Each method was then made self-consistent at that one structure and spin, from HSE06's orbitals. To show the one k-point's error, which is probably smaller in the hybrids, PBEsol was also run on a 2×2×2 Monkhorst–Pack mesh. The contact term includes VASP's perturbative term for the core's polarisation at C, which VASP finds with a GGA's potential in every method. It leaves out the frozen core's polarisation at P and Si. The calculation is scalar-relativistic, with no spin–orbit coupling, and so has no g shift and no orbital term. It has no vibrations either. Nuclear spins, moments and abundances are from EasySpin's table, after Stone (IAEA INDC(NDS)-0658 and 0650).", "lab_check": "For nuclei other than transition-metal guests' own, the method passed its check against 73 measured couplings of 45 centres: HSE06's median error in a coupling's size was 7%, with 65 within 30%. DD-PBE0's was 7%, r²SCAN's 10% and PBEsol's 19%. HSE06's median error in 16 measured quadrupole couplings' sizes was 8%, and 58 of 71 centres had the point group of their source's model. Signs weren't checked, and many of the measured values were read from abstracts or from others' tables. Another 8 measured centres have no finished calculation.", "known_error": "In tests in HSE06 on a few centres, the largest coupling of the atom with the most spin changed by up to 7% in a cell twice as large (5 centres, in SiC, AlN, Si₃N₄ and HfO₂), by up to 3% with a higher cutoff and finer grids (9 centres), and by under 1% when relaxed further (10). In the first two of those tests, weaker couplings changed by up to 11% and 6%. All of those were at the Γ point. For five more centres in smaller cells of InGaZnO₄, In₂O₃ and ZnO, three of them at a mean-value point, the higher cutoff and finer grids changed none by over 4%. In narrower gaps the spin reaches further, and the errors are larger: for Se⁺ in Si, in PBEsol, 512 sites on a mesh changed the nearest Si's coupling by about 20%, and a weaker one by over a factor of two. Each PAW file was tested on a few small radicals or free ions, against all-electron X2C in PySCF in the same functional, with the coupling's operator by our own code. Each isotope below has VASP's error in a for the worst test with s-like spin, and for the worst with pure p or d spin, whose a comes from polarisation alone, where there was such a test. Those errors are percentages of the all-electron HSE06 value, and a positive one lies on the side away from zero. With p or d spin, much of r²SCAN's and PBEsol's difference from HSE06 in a is this error in the core's treatment, so b and the atoms' spins compare the functionals more fairly. The field gradients weren't tested in that way. Quadrupole couplings of B, Zn, Ga, Ge and In may be somewhat off. Searching 61 defects again, with three times the random moves, found a lower state at 7 of their 183 stable charges (4%).", "definitions": "Couplings are for H = S·A·I, with the state's whole spin S, and include the sign of the isotope's magnetic moment. The isotropic part a is the contact term. The axial part b is half of the dipolar principal value of largest size, so an axial tensor has a + 2b along its axis and a − b across it. At g = 2, 28.0 MHz splits a line by 1 mT. Vzz is the electric field gradient's principal value of largest size, and η is |Vxx − Vyy|/|Vzz|. In the methods other than HSE06, b and Vzz are from the principal values whose axes lie nearest to HSE06's. An atom's spin is the net spin, in electrons, of all the space that is nearer to it than to any other atom, so a vacancy's is shared among its neighbours. The parts by angular momentum are those within its PAW sphere, which misses much of a diffuse orbital and can take in some of a neighbour's. Places are in Å from the defect's middle. They and the axes are in the Cartesian frame of the primitive cell below. A small v is a vacancy.", "structure_in_HSE06": {"in_words": "One P lies on a 4-fold site of Si, with 4 C at 1.69 to 1.86 Å. A 4-fold site of Si is empty, 3.07 Å from the P.", "atoms_as_element_x_y_z_spin": ["P 0.79 0.45 -1.24 0.00", "C 0.94 0.54 0.45 0.01", "C 2.25 -0.43 -1.92 0.00", "C 0.75 2.16 -1.91 0.00", "C -0.72 -0.41 -1.89 0.02", "C -0.81 -0.46 3.27 0.44", "C -2.47 0.51 0.57 0.57", "C -0.79 -2.40 0.57 0.57"]}, "spin_on_all_atoms_by_element": {"HSE06": {"C": 1.9, "P": 0.0, "Si": 0.1}, "DD-PBE0": {"C": 1.88, "P": 0.0, "Si": 0.12}, "r²SCAN": {"C": 1.92, "P": 0.0, "Si": 0.09}, "PBEsol": {"C": 1.83, "P": 0.0, "Si": 0.17}, "PBEsol on the mesh": {"C": 1.82, "P": 0.0, "Si": 0.17}}, "isotopes": {"³¹P": {"I": "1/2", "γ/2π_MHz/T": 17.251, "natural_abundance_percent": 100.0, "tests_on_radicals": {"with s-like spin": {"all_electron_a_in_HSE06_MHz": 1159, "VASP's_error_percent": {"HSE06": 2, "r²SCAN": -4, "PBEsol": 3}}, "with pure p spin": {"all_electron_a_in_HSE06_MHz": 131, "VASP's_error_percent": {"HSE06": 14, "r²SCAN": -21, "PBEsol": 31}}, "VASP's_error_in_b_in_HSE06_percent": -1}}, "¹³C": {"I": "1/2", "γ/2π_MHz/T": 10.708, "natural_abundance_percent": 1.07, "tests_on_radicals": {"with s-like spin": {"all_electron_a_in_HSE06_MHz": 288, "VASP's_error_percent": {"HSE06": 1, "r²SCAN": 9, "PBEsol": 5}}, "with pure p spin": {"all_electron_a_in_HSE06_MHz": 83.2, "VASP's_error_percent": {"HSE06": 5, "r²SCAN": 40, "PBEsol": 19}}, "VASP's_error_in_b_in_HSE06_percent": 3}}, "²⁹Si": {"I": "1/2", "γ/2π_MHz/T": -8.465, "natural_abundance_percent": 4.6832, "tests_on_radicals": {"with s-like spin": {"all_electron_a_in_HSE06_MHz": -416, "VASP's_error_percent": {"HSE06": 1, "r²SCAN": -5, "PBEsol": 2}}, "with pure p spin": {"all_electron_a_in_HSE06_MHz": -145, "VASP's_error_percent": {"HSE06": 3, "r²SCAN": -15, "PBEsol": 8}}, "VASP's_error_in_b_in_HSE06_percent": -1}}}, "about_the_shells": "No symmetry was imposed on the runs. The approximate point group has those of the crystal's operations that keep the nearby atoms within 0.07 Å (0.2 Å in a flexible network, if its bonds match), and the main spins and their couplings within 15%, in HSE06 or on a mesh if one was run. Spins and tensors are averaged over it, since the supercell and its k-point often have less symmetry than the defect. Where they split like nuclei by more than that, the group found is too low. A shell is the nuclei of one element that lie about as far from the defect's middle and whose principal values match within about 5% of the largest, by symmetry or by chance. Its values are their mean, and its place, neighbours and axis are those of one of them. Only the defect's own atoms, those with the most spin and the most strongly coupled are given, and none that lies nearly as close to the defect's image in the next cell. The values are for one frozen structure, whose spin can be gathered on fewer atoms than ESR finds. A real centre that hops or tunnels between like distortions shows their average, and one on another of the host's sites may differ.", "approximate_point_group": "Cs", "shells": [{"nucleus": "³¹P", "count": 1, "role": "the defect's own", "place_Å": "0.79 0.45 -1.24", "from_the_nearest_atom_with_the_most_spin_Å": 3.73, "neighbours": "4 C at 1.69 to 1.86 Å", "spin_on_each_atom": {"HSE06": -0.001, "DD-PBE0": -0.001, "r²SCAN": -0.001, "PBEsol": 0.0, "PBEsol on the mesh": 0.0}, "isotropic_a_MHz": {"PBEsol": -2.13, "PBEsol on the mesh": -0.13}, "axial_b_MHz": {"HSE06": 0.49, "DD-PBE0": 0.49, "r²SCAN": 0.53, "PBEsol": 0.49, "PBEsol on the mesh": 0.4}, "principal_values_in_HSE06_MHz": [-2.33, -1.66, -0.52], "axis_of_b_in_HSE06": "-0.40 -0.23 0.89"}, {"nucleus": "¹³C", "count": 2, "role": "the one with the most spin in HSE06", "place_Å": "-2.47 0.51 0.57", "neighbours": "3 Si at 1.82 to 1.83 Å", "spin_on_each_atom": {"HSE06": 0.573, "DD-PBE0": 0.553, "r²SCAN": 0.573, "PBEsol": 0.51, "PBEsol on the mesh": 0.513}, "spin_in_its_sphere_in_HSE06": {"s": 0.027, "p": 0.286}, "isotropic_a_MHz": {"HSE06": 61.4, "DD-PBE0": 55.9, "r²SCAN": 79.1, "PBEsol": 47.5, "PBEsol on the mesh": 49.2}, "core's_part_of_a_in_HSE06_MHz": -28.5, "axial_b_MHz": {"HSE06": 24.9, "DD-PBE0": 24.1, "r²SCAN": 25.7, "PBEsol": 21.8, "PBEsol on the mesh": 21.9}, "principal_values_in_HSE06_MHz": [111, 36.9, 36.1], "axis_of_b_in_HSE06": "0.79 -0.50 0.34"}, {"nucleus": "¹³C", "count": 1, "place_Å": "-0.81 -0.46 3.27", "from_the_nearest_atom_with_the_most_spin_Å": 3.32, "neighbours": "3 Si at 1.82 Å", "spin_on_each_atom": {"HSE06": 0.439, "DD-PBE0": 0.433, "r²SCAN": 0.426, "PBEsol": 0.398, "PBEsol on the mesh": 0.401}, "spin_in_its_sphere_in_HSE06": {"s": 0.024, "p": 0.22}, "isotropic_a_MHz": {"HSE06": 62.1, "DD-PBE0": 57.5, "r²SCAN": 71.3, "PBEsol": 48.3, "PBEsol on the mesh": 49.9}, "core's_part_of_a_in_HSE06_MHz": -21.5, "axial_b_MHz": {"HSE06": 19.1, "DD-PBE0": 18.9, "r²SCAN": 19.2, "PBEsol": 16.8, "PBEsol on the mesh": 16.9}, "principal_values_in_HSE06_MHz": [100, 43.3, 42.8], "axis_of_b_in_HSE06": "0.05 0.03 1.00"}, {"nucleus": "²⁹Si", "count": 2, "place_Å": "0.75 -3.10 1.25", "from_the_nearest_atom_with_the_most_spin_Å": 1.83, "neighbours": "4 C at 1.83 to 1.90 Å", "spin_on_each_atom": {"HSE06": 0.005, "DD-PBE0": 0.007, "r²SCAN": 0.003, "PBEsol": 0.011, "PBEsol on the mesh": 0.012}, "spin_in_its_sphere_in_HSE06": {"s": -0.003, "p": -0.006, "d": 0.009}, "isotropic_a_MHz": {"HSE06": 14.9, "DD-PBE0": 13.4, "r²SCAN": 14.2, "PBEsol": 10.9, "PBEsol on the mesh": 8.55}, "axial_b_MHz": {"HSE06": 0.25, "DD-PBE0": 0.22, "r²SCAN": 0.25, "PBEsol": 0.11, "PBEsol on the mesh": 0.05}, "principal_values_in_HSE06_MHz": [15.4, 14.8, 14.4]}, {"nucleus": "²⁹Si", "count": 2, "place_Å": "-3.86 -0.46 1.25", "from_the_nearest_atom_with_the_most_spin_Å": 1.82, "neighbours": "4 C at 1.82 to 1.90 Å", "spin_on_each_atom": {"HSE06": 0.002, "DD-PBE0": 0.003, "r²SCAN": 0.0, "PBEsol": 0.007, "PBEsol on the mesh": 0.007}, "spin_in_its_sphere_in_HSE06": {"s": -0.003, "p": -0.007, "d": 0.008}, "isotropic_a_MHz": {"HSE06": 14.3, "DD-PBE0": 12.8, "r²SCAN": 13.9, "PBEsol": 10.7, "PBEsol on the mesh": 10.7}, "axial_b_MHz": {"HSE06": 0.14, "DD-PBE0": 0.1, "r²SCAN": 0.12, "PBEsol": 0.05, "PBEsol on the mesh": 0.06}, "principal_values_in_HSE06_MHz": [14.5, 14.2, 14.0], "axis_of_b_in_HSE06": "1.00 0.05 0.01"}, {"nucleus": "²⁹Si", "count": 2, "place_Å": "-2.31 0.44 -1.26", "from_the_nearest_atom_with_the_most_spin_Å": 1.83, "neighbours": "4 C at 1.83 to 1.92 Å", "spin_on_each_atom": {"HSE06": 0.016, "DD-PBE0": 0.018, "r²SCAN": 0.014, "PBEsol": 0.02, "PBEsol on the mesh": 0.02}, "spin_in_its_sphere_in_HSE06": {"s": -0.003, "p": -0.004, "d": 0.011}, "isotropic_a_MHz": {"HSE06": 12.3, "DD-PBE0": 11.0, "r²SCAN": 11.9, "PBEsol": 8.88, "PBEsol on the mesh": 8.94}, "axial_b_MHz": {"HSE06": -0.78, "DD-PBE0": -0.77, "r²SCAN": -0.81, "PBEsol": -0.73, "PBEsol on the mesh": -0.7}, "principal_values_in_HSE06_MHz": [13.5, 12.7, 10.8], "axis_of_b_in_HSE06": "-0.60 0.37 0.71"}, {"nucleus": "¹³C", "count": 2, "place_Å": "-3.86 3.11 0.62", "from_the_nearest_atom_with_the_most_spin_Å": 2.95, "neighbours": "4 Si at 1.88 to 1.91 Å", "spin_on_each_atom": {"HSE06": 0.044, "DD-PBE0": 0.046, "r²SCAN": 0.046, "PBEsol": 0.051, "PBEsol on the mesh": 0.042}, "spin_in_its_sphere_in_HSE06": {"s": 0.003, "p": 0.027}, "isotropic_a_MHz": {"PBEsol": 5.73, "PBEsol on the mesh": 9.11}, "core's_part_of_a_in_HSE06_MHz": -2.75, "axial_b_MHz": {"HSE06": 2.66, "DD-PBE0": 2.74, "r²SCAN": 2.81, "PBEsol": 2.92, "PBEsol on the mesh": 2.22}, "principal_values_in_HSE06_MHz": [11.9, 3.94, 3.9], "axis_of_b_in_HSE06": "-0.61 0.79 -0.05"}, {"nucleus": "²⁹Si", "count": 1, "place_Å": "-2.32 -1.34 3.75", "from_the_nearest_atom_with_the_most_spin_Å": 3.68, "neighbours": "4 C at 1.82 to 1.92 Å", "spin_on_each_atom": {"HSE06": 0.001, "DD-PBE0": 0.003, "r²SCAN": 0.0, "PBEsol": 0.007, "PBEsol on the mesh": 0.006}, "spin_in_its_sphere_in_HSE06": {"s": -0.002, "p": -0.005, "d": 0.006}, "isotropic_a_MHz": {"HSE06": 10.8, "DD-PBE0": 9.92, "r²SCAN": 10.2, "PBEsol": 8.14, "PBEsol on the mesh": 8.3}, "axial_b_MHz": {"HSE06": 0.08, "DD-PBE0": 0.06, "r²SCAN": 0.05, "PBEsol": 0.04, "PBEsol on the mesh": 0.01}, "principal_values_in_HSE06_MHz": [11.0, 10.8, 10.7], "axis_of_b_in_HSE06": "0.66 0.38 -0.64"}], "zero_field_splitting": {"about": "It's for H = D(Sz² − S(S+1)/3) + E(Sx² − Sy²), and has only the electrons' magnetic dipole interaction, in one spin-polarised determinant. That leaves out spin–orbit coupling, which matters beside heavier atoms, or where two spins share one atom or a diatomic. It isn't corrected for spin contamination, which can change it by tens of per cent. A D or an E under about 150 MHz can be wholly the supercell's, and where E is near D/3, D's sign means little. Unless symmetry makes it zero, a small E beside a large D is rough, and is given only as a bound. It missed its check against 8 measured centres in diamond, SiC and h-BN: HSE06's median error in D's size was 42%, with 6 too large, and PBEsol's was 23%.", "D_MHz": {"HSE06": 1919, "DD-PBE0": 1818, "r²SCAN": 2018, "PBEsol": 1682}, "axis_in_HSE06": "0.79 0.46 -0.41"}, "agreement_between_methods": {"about": "Each is against HSE06. The overlap is 1 − Σ|s − s′|/Σ(|s| + |s′|) over all atoms, and is 1 where their spins are the same. The counts and the mean are over the shells above that have a principal value of 5 MHz or more in HSE06, and the mean is of the changes' sizes, in the principal value whose axis lies nearest to that of HSE06's largest.", "DD-PBE0": {"overlap_of_the_atoms'_spins": 0.98, "shells_with_the_same_sign_of_a": "7 of 7", "same_strongest_shell": true, "mean_change_in_the_largest_principal_value_percent": 7}, "r²SCAN": {"overlap_of_the_atoms'_spins": 0.98, "shells_with_the_same_sign_of_a": "7 of 7", "same_strongest_shell": true, "mean_change_in_the_largest_principal_value_percent": 9}, "PBEsol": {"overlap_of_the_atoms'_spins": 0.92, "shells_with_the_same_sign_of_a": "7 of 7", "same_strongest_shell": true, "mean_change_in_the_largest_principal_value_percent": 21}}, "host_crystal": {"space_group": "P6_3mc", "primitive_cell_Å": ["3.0779 0.0000 0.0000", "-1.5390 2.6655 0.0000", "0.0000 0.0000 10.0772"], "supercell_matrix": [[0, 4, 0], [2, -1, -1], [-5, -2, 0]], "nearest_image_Å": 12.3}, "run_times": ["a rough start in PBEsol or PBEsol+U, an HSE06 relaxation, and the couplings in HSE06 and then in the three other methods, and in PBEsol on a mesh, in VASP (159 atoms): 4,484 s on 16 vCPUs (AMD EPYC)."]}